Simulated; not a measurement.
{"material": "amorphous SiO₂/largely crystalline HfO₂ with an oxide layer of 75% Th and 25% Ba", "family": "dipole layers between amorphous silica and largely crystalline hafnia", "design": {"dopant": "Th", "codopant": "Ba", "share": 25}, "added_cations_1e14_per_cm2": {"Ba": 1.81, "Th": 5.44}, "method": "Learned potentials made this structure. NEP89 quenched the two films, and PET-MAD relaxed them, and then, with every mass set to 25 u, melted the middle of the stack at 5000 K, held it at 3200 K for 4.5 ps, cooled it to 1400 K in 9 ps and then to 100 K, and relaxed it. r²SCAN at 500 eV (PAW, Γ point, dipole correction) then relaxed it for up to 12 steps, towards 0.12 eV/Å. Atoms tagged 0 stayed where the potentials put them, and those tagged 2 moved as one body. The undoped stacks' and crystalline oxides' values were calculated beforehand in the DFT code, with the same PAW files. A threshold shift is the vacuum step of a blank, which is the same stack with a layer of HfO₂, less this stack's.", "check_against_measurements": "This method missed its check: for six elements, differences between mean shifts were 0.32 V off, where 0.25 was allowed and predicting no change gives 0.44. That supports a large change's direction, and not its size. The other quantities are unchecked. No measured shift was compared for Ba. No measured shift was compared for Th.", "limits": "There is no silicon channel, gate metal or fixed charge, and the layer was put at the interface by hand. The potentials have no explicit long-range electrostatics. PET-MAD's energies favour large dipoles more than r²SCAN's do, so it probably exaggerates differences between layers. The slab's free faces can set its gap. The melt's height is fixed by an assumed volume for each oxide, which the added thickness mostly repeats.", "note": "This is one small glass. Its step scatters from glass to glass by 0.6 to 1.2 V, depending on the layer, so only the mean of many is a prediction. A state's shares are as the DFT code divides it among the atoms, and another division would give other shares.", "zero_of_the_shifts": "The blank only adds HfO₂ to HfO₂, which should shift nothing, yet its vacuum step lies 0.26 ± 0.05 V from that of the stack with no layer, for an unknown cause. So the zero of these shifts is unsure by about that much, and those from the blank were mostly more negative than the measured ones.", "threshold_shift_of_all_cells_V": {"mean": -0.793, "standard_error": 0.072, "cells": 128, "mean_from_the_stack_with_no_layer": -0.529}, "r2SCAN": {"vacuum_step_hafnia_less_silica_eV": -0.67, "slab_gap_eV": 4.445, "highest_filled_state_shares": {"Si": 0.0, "O": 0.96, "Hf": 0.04, "Th": 0.0, "Ba": 0.0}, "lowest_empty_state_shares": {"Si": 0.0, "O": 0.4, "Hf": 0.59, "Th": 0.01, "Ba": 0.0}, "threshold_shift_V": -1.634, "largest_force_left_eV_per_angstrom": 0.072, "dopants": {"Ba": {"effective_coordination_number": 4.95, "oxygen_bond_angstrom": 2.68, "share_of_its_oxygens_on_Si": 0.5, "share_of_its_oxygens_on_Hf": 0.5}, "Th": {"effective_coordination_number": 6.06, "oxygen_bond_angstrom": 2.363, "share_of_its_oxygens_on_Si": 0.32, "share_of_its_oxygens_on_Hf": 0.64}}, "Si_O_Si_bridges": 43, "oxygens_on_one_Si": 10, "O_O_bonds": 0}, "structure_from_the_learned_potentials": {"cell_angstrom": [10.5, 10.5, 30.0], "elements": "Si O Si Si Si O O Si O O Si O O O O O Si O Si O O O O Si O Si Si O O O O Si O O O Si Si Si O O O Si Si Si Si O Si O O O O O O Si O O Si O O O O O O O O O Si O O Si O O Hf Hf O O O O Hf O Hf O O O O O O O Hf O O O O Hf Hf O O O Hf Hf O O Hf Hf O O O Hf O O O O O O O Hf Hf O Hf O O O O O O O O Hf O Hf O Hf Hf O O Hf O Hf O Hf O Hf Hf O Th O Ba O Ba Th O Th O O O O O Th O O O O O O Th Th", "tags": "0001010000011000011101010110001101000011101101101010110000110100111010112122212111221112112122221221222122112211222122111122111212112112212211111111111111111111111111", "positions_angstrom": [[4.517, 4.554, 6.323], [3.075, 4.313, 7.017], [4.161, 9.939, 6.341], [10.328, 4.771, 11.853], [8.043, 7.101, 6.406], [4.333, 0.815, 10.324], [4.951, 3.144, 5.667], [3.866, 0.668, 8.821], [1.1, 3.578, 8.684], [8.564, 9.489, 8.772], [5.426, 1.963, 6.684], [6.324, 2.261, 11.301], [8.469, 0.739, 10.926], [9.339, 2.092, 8.412], [1.422, 2.11, 6.576], [8.844, 5.83, 5.81], [1.598, 0.598, 7.157], [2.981, 5.734, 9.378], [4.727, 2.094, 11.223], [7.538, 8.809, 11.038], [9.036, 8.365, 6.468], [3.549, 5.98, 11.641], [6.899, 2.22, 7.25], [2.219, 6.432, 10.663], [2.257, 0.732, 8.635], [4.212, 5.174, 10.312], [8.724, 9.707, 10.387], [7.51, 6.721, 7.904], [4.508, 1.939, 8.038], [8.569, 0.456, 6.515], [2.073, 10.265, 11.997], [1.068, 8.978, 11.74], [5.689, 4.797, 7.43], [1.949, 1.609, 13.865], [2.621, 10.382, 6.121], [6.006, 6.187, 8.203], [9.541, 4.578, 6.525], [8.461, 1.982, 7.03], [5.232, 8.415, 12.472], [5.627, 5.81, 9.785], [10.228, 9.328, 10.889], [9.264, 9.726, 7.305], [2.151, 1.97, 15.408], [1.043, 4.661, 14.607], [1.624, 3.633, 7.131], [1.31, 0.863, 16.249], [2.927, 0.539, 13.149], [5.227, 0.574, 5.869], [9.206, 5.687, 12.529], [0.638, 4.596, 6.266], [3.658, 2.019, 16.065], [5.017, 7.252, 7.482], [3.471, 10.021, 14.286], [6.735, 8.948, 12.478], [9.304, 4.631, 8.159], [4.519, 5.859, 5.332], [5.155, 7.275, 5.855], [0.322, 10.137, 7.349], [0.829, 8.193, 13.117], [6.76, 0.084, 12.813], [6.736, 7.377, 5.471], [4.273, 3.599, 10.707], [4.384, 8.617, 5.434], [4.37, 9.854, 7.98], [2.039, 8.02, 10.769], [9.812, 3.703, 10.664], [7.494, 1.37, 12.069], [8.979, 3.137, 6.009], [2.12, 3.844, 19.093], [10.008, 3.449, 9.044], [4.089, 1.614, 12.626], [0.877, 5.684, 11.01], [3.717, 2.829, 23.147], [9.059, 2.324, 20.262], [8.961, 1.418, 22.662], [3.72, 1.457, 24.622], [1.97, 3.947, 22.845], [3.16, 10.421, 20.615], [0.219, 2.832, 23.143], [8.15, 0.579, 19.856], [5.618, 7.149, 20.405], [8.467, 0.014, 16.861], [5.466, 1.418, 22.661], [3.715, 6.716, 24.593], [0.015, 1.725, 18.832], [1.976, 6.657, 19.541], [7.47, 5.949, 20.237], [1.972, 9.204, 22.833], [1.992, 5.036, 20.664], [3.526, 2.626, 21.028], [7.218, 4.277, 24.666], [0.348, 2.667, 21.113], [3.714, 4.274, 24.668], [0.221, 8.087, 23.114], [5.466, 5.425, 24.231], [8.966, 3.944, 22.851], [5.564, 10.32, 18.563], [3.724, 9.513, 24.652], [8.971, 0.162, 24.239], [3.596, 3.29, 17.855], [5.466, 3.945, 22.855], [0.22, 4.277, 24.66], [7.221, 8.083, 23.118], [1.823, 1.485, 20.256], [0.217, 6.717, 24.585], [5.463, 6.672, 22.639], [4.896, 5.321, 20.047], [10.002, 1.208, 17.059], [5.475, 9.201, 22.836], [1.97, 6.676, 22.635], [7.745, 5.402, 15.272], [5.326, 2.808, 18.694], [7.215, 1.459, 24.623], [0.222, 9.514, 24.652], [0.22, 1.458, 24.613], [9.049, 9.498, 20.616], [3.722, 8.084, 23.115], [7.215, 6.717, 24.594], [6.55, 4.262, 19.537], [2.258, 8.879, 18.285], [6.783, 4.842, 17.582], [7.213, 8.468, 21.06], [8.962, 6.673, 22.636], [7.224, 9.514, 24.657], [7.102, 2.832, 20.957], [0.542, 10.309, 20.487], [0.051, 7.948, 20.959], [1.969, 5.425, 24.224], [8.821, 8.394, 19.005], [7.215, 2.831, 23.148], [3.029, 1.367, 18.549], [8.735, 4.634, 16.913], [8.968, 5.425, 24.226], [7.755, 7.702, 16.457], [9.059, 2.739, 16.319], [5.473, 0.163, 24.24], [1.974, 1.42, 22.66], [7.201, 9.144, 17.716], [8.97, 9.202, 22.834], [1.973, 0.163, 24.237], [5.824, 7.66, 18.471], [2.017, 8.717, 20.257], [9.39, 6.446, 19.938], [3.828, 7.966, 20.983], [5.724, 6.472, 16.371], [2.086, 5.889, 14.616], [6.891, 4.88, 12.838], [9.894, 5.9, 18.074], [6.778, 1.337, 15.295], [1.754, 6.704, 17.132], [7.667, 8.212, 13.566], [9.334, 7.311, 14.677], [5.796, 9.53, 16.197], [0.396, 7.971, 16.066], [7.971, 2.344, 13.224], [0.664, 4.108, 13.116], [5.067, 6.218, 14.267], [3.489, 7.613, 13.721], [3.747, 5.135, 17.084], [1.569, 3.464, 15.608], [10.32, 5.252, 15.515], [3.555, 7.825, 16.071], [0.105, 5.168, 20.818], [8.546, 3.683, 18.938], [5.135, 1.054, 20.305], [3.76, 10.014, 16.969]]}, "structure_after_r2SCAN": {"cell_angstrom": [10.5, 10.5, 30.0], "elements": "Si O Si Si Si O O Si O O Si O O O O O Si O Si O O O O Si O Si Si O O O O Si O O O Si Si Si O O O Si Si Si Si O Si O O O O O O Si O O Si O O O O O O O O O Si O O Si O O Hf Hf O O O O Hf O Hf O O O O O O O Hf O O O O Hf Hf O O O Hf Hf O O Hf Hf O O O Hf O O O O O O O Hf Hf O Hf O O O O O O O O Hf O Hf O Hf Hf O O Hf O Hf O Hf O Hf Hf O Th O Ba O Ba Th O Th O O O O O Th O O O O O O Th Th", "tags": "0001010000011000011101010110001101000011101101101010110000110100111010112122212111221112112122221221222122112211222122111122111212112112212211111111111111111111111111", "positions_angstrom": [[4.517, 4.554, 6.323], [3.075, 4.313, 7.017], [4.161, 9.939, 6.341], [10.391, 4.783, 11.771], [8.043, 7.101, 6.406], [4.396, 0.818, 10.293], [4.951, 3.144, 5.667], [3.866, 0.668, 8.821], [1.1, 3.578, 8.684], [8.564, 9.489, 8.772], [5.426, 1.963, 6.684], [6.408, 2.234, 11.216], [8.555, 0.71, 10.902], [9.339, 2.092, 8.412], [1.422, 2.11, 6.576], [8.844, 5.83, 5.81], [1.598, 0.598, 7.157], [3.023, 5.626, 9.259], [4.81, 2.085, 11.198], [7.631, 8.756, 11.0], [9.036, 8.365, 6.468], [3.485, 6.032, 11.51], [6.899, 2.22, 7.25], [2.205, 6.435, 10.443], [2.257, 0.732, 8.635], [4.217, 5.158, 10.276], [8.801, 9.679, 10.379], [7.51, 6.721, 7.904], [4.508, 1.939, 8.038], [8.569, 0.456, 6.515], [2.26, 10.231, 11.698], [1.287, 8.925, 11.428], [5.689, 4.797, 7.43], [1.962, 1.451, 13.654], [2.621, 10.382, 6.121], [6.006, 6.187, 8.203], [9.541, 4.578, 6.525], [8.461, 1.982, 7.03], [5.3, 8.324, 12.33], [5.64, 5.808, 9.775], [10.318, 9.307, 10.844], [9.264, 9.726, 7.305], [2.196, 1.775, 15.207], [1.129, 4.511, 14.47], [1.624, 3.633, 7.131], [1.374, 0.642, 16.032], [3.018, 0.433, 12.968], [5.227, 0.574, 5.869], [9.296, 5.686, 12.501], [0.638, 4.596, 6.266], [3.699, 1.825, 15.878], [5.017, 7.252, 7.482], [3.504, 9.885, 14.093], [6.783, 8.898, 12.409], [9.304, 4.631, 8.159], [4.519, 5.859, 5.332], [5.155, 7.275, 5.855], [0.322, 10.137, 7.349], [1.329, 8.003, 12.737], [6.777, 0.04, 12.717], [6.736, 7.377, 5.471], [4.337, 3.606, 10.736], [4.384, 8.617, 5.434], [4.37, 9.854, 7.98], [2.029, 8.017, 10.232], [9.791, 3.703, 10.643], [7.548, 1.322, 12.021], [8.979, 3.137, 6.009], [2.101, 3.58, 18.906], [10.008, 3.449, 9.044], [4.195, 1.567, 12.597], [0.865, 5.697, 10.841], [3.74, 2.533, 22.954], [9.096, 2.061, 20.062], [8.983, 1.122, 22.469], [3.742, 1.16, 24.428], [1.993, 3.65, 22.652], [3.182, 10.149, 20.424], [0.241, 2.536, 22.949], [8.146, 0.317, 19.691], [5.64, 6.852, 20.2], [8.488, -0.209, 16.693], [5.488, 1.122, 22.468], [3.738, 6.42, 24.399], [0.032, 1.42, 18.639], [1.972, 6.375, 19.387], [7.48, 5.665, 20.006], [1.995, 8.907, 22.64], [1.931, 4.74, 20.496], [3.542, 2.348, 20.837], [7.24, 3.981, 24.473], [0.386, 2.409, 20.915], [3.737, 3.978, 24.474], [0.243, 7.79, 22.92], [5.488, 5.128, 24.038], [8.989, 3.648, 22.657], [5.54, 9.985, 18.472], [3.746, 9.216, 24.458], [8.993, -0.134, 24.046], [3.599, 3.045, 17.698], [5.488, 3.648, 22.662], [0.242, 3.981, 24.467], [7.243, 7.787, 22.924], [1.833, 1.194, 20.068], [0.24, 6.42, 24.392], [5.486, 6.375, 22.446], [4.943, 5.027, 19.814], [10.063, 0.925, 16.852], [5.498, 8.905, 22.643], [1.992, 6.38, 22.442], [7.833, 5.206, 15.135], [5.345, 2.515, 18.492], [7.238, 1.162, 24.43], [0.244, 9.218, 24.458], [0.242, 1.162, 24.419], [9.076, 9.25, 20.439], [3.744, 7.788, 22.922], [7.238, 6.421, 24.401], [6.587, 3.964, 19.32], [2.261, 8.616, 18.126], [6.822, 4.458, 17.341], [7.25, 8.15, 20.869], [8.984, 6.377, 22.443], [7.247, 9.217, 24.464], [7.134, 2.569, 20.761], [0.56, 10.039, 20.317], [0.068, 7.679, 20.777], [1.992, 5.128, 24.031], [8.835, 8.176, 18.822], [7.238, 2.534, 22.955], [3.046, 1.113, 18.364], [8.814, 4.361, 16.755], [8.99, 5.128, 24.033], [7.694, 7.499, 16.311], [9.174, 2.489, 16.145], [5.495, -0.134, 24.047], [1.996, 1.124, 22.467], [7.191, 8.956, 17.561], [8.993, 8.905, 22.641], [1.996, -0.134, 24.044], [5.829, 7.399, 18.277], [2.045, 8.439, 20.095], [9.378, 6.224, 19.761], [3.857, 7.676, 20.793], [5.722, 6.147, 16.252], [2.182, 5.717, 14.508], [6.97, 4.765, 12.686], [9.893, 5.684, 17.901], [6.765, 1.279, 15.24], [1.767, 6.488, 16.985], [7.718, 8.199, 13.512], [9.252, 7.108, 14.66], [5.834, 9.495, 16.049], [0.454, 7.788, 15.882], [8.01, 2.292, 13.18], [0.759, 4.045, 12.951], [5.163, 6.016, 14.116], [3.562, 7.485, 13.604], [3.777, 4.888, 16.939], [1.629, 3.27, 15.428], [10.413, 5.063, 15.407], [3.628, 7.617, 15.956], [0.053, 4.896, 20.618], [8.599, 3.408, 18.737], [5.151, 0.802, 20.14], [3.782, 9.8, 16.835]]}, "run_times": ["melt and quench of 2 cells with the learned potential PET-MAD, 64 runs (166 atoms): 2,287 to 4,981 s each on 4 vCPUs (AMD EPYC, Intel Xeon).", "r²SCAN relaxation, 128 runs (166 atoms): 161 to 1,592 s each on 16 vCPUs (AMD EPYC, Intel Xeon).", "HSE06 single point, 4 runs (166 atoms): 442 to 631 s each on 16 vCPUs (AMD EPYC)."]}